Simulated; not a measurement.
{"formula": "SrPtCl6", "space_group": "C2/c", "property": "electric field gradients and quadrupole couplings", "method": {"name": "r²SCAN+rVV10", "program": "dft", "known_error": "In our tests on 74 crystals, 83 quadrupole couplings of various elements lay typically 10% from the measured ones, and within 25% four times in five, though small ones can be far off."}, "notes": ["The gradients are for atoms at rest. Vzz is the tensor's principal value of largest size. A coupling is the size of eQVzz/h, for the isotope's tabulated quadrupole moment Q (Stone, IAEA, INDC(NDS)-0833, 2021). A site's number counts its element's sites in the structure's order.", "Spin–orbit coupling is left out, which can move the gradients at and beside Pt. In our tests it moved some heavy elements' by next to nothing, and Bi's in Bi₂Se₃ by over half.", "The remaining notes are on the crystal's structure and ground state.", "In our tests on compounds of Rh, Ir, Pd, Pt or Au with oxygen or a halogen, the gap in r²SCAN+rVV10 was typically 30 to 50% narrower than HSE06's, which may itself be too wide."], "caution": "The crystal's structure or ground state is in some doubt; see the notes after the results.", "values": {"sites": {"Sr": {"Vzz_1e21_V_per_m2": 3.21, "asymmetry": 0.33, "isotope": "87Sr", "quadrupole_coupling_size_MHz": 23.7, "highest_NQR_line_MHz": 3.91}, "Pt": {"Vzz_1e21_V_per_m2": null}, "Cl1": {"Vzz_1e21_V_per_m2": 27.4, "asymmetry": 0.14, "Vzz_axis": "towards a neighbouring Pt", "isotope": "35Cl", "quadrupole_coupling_size_MHz": 54.2, "highest_NQR_line_MHz": 27.2}, "Cl2": {"Vzz_1e21_V_per_m2": 25.7, "asymmetry": 0.33, "Vzz_axis": "towards a neighbouring Pt", "isotope": "35Cl", "quadrupole_coupling_size_MHz": 50.9, "highest_NQR_line_MHz": 25.9}, "Cl3": {"Vzz_1e21_V_per_m2": 24.9, "asymmetry": 0.2, "Vzz_axis": "towards a neighbouring Pt", "isotope": "35Cl", "quadrupole_coupling_size_MHz": 49.2, "highest_NQR_line_MHz": 24.7}}}, "structure": {"cell": {"a": 9.388, "b": 8.352, "c": 10.149, "beta": 92.12}, "sites": [["Sr", "4e", 0, 0.5331, 0.25], ["Pt", "4c", 0.25, 0.25, 0], ["Cl", "8f", 0.02, 0.1827, 0.9256], ["Cl", "8f", 0.1876, 0.2232, 0.2192], ["Cl", "8f", 0.1856, 0.4811, 0.5014]], "relaxed_in": "r²SCAN+rVV10", "starting_structure": "a calculated one from the Alexandria database"}, "ground_state": {"method": "r²SCAN+rVV10", "program": "dft", "energy_above_hull_meV_per_atom": 0, "magnetic_order": "none"}, "notes_on_the_results": {"notes": ["In 10²¹ V/m², Vzz comes out as −4.91 (asymmetry 0.14) at Pt. That isn't given as a value, since it's what is left of large parts that cancel, on which our codes have disagreed.", "By Löwdin's projections, Cl1's p orbital along the axis of Vzz holds 1.50 electrons, and the two across it 1.92 each on average; Cl2's p orbital along the axis of Vzz holds 1.51 electrons, and the two across it 1.92 each on average; Cl3's p orbital along the axis of Vzz holds 1.52 electrons, and the two across it 1.90 each on average. These counts move charge from anions to cations, so they compare only between sites with like neighbours, and to about 0.03 electron. In our tests such counts followed large changes of a gradient, but not always those of about 10%.", "The remaining notes are on the crystal's structure and ground state.", "The crystal's relaxation moved far from the starting structure."]}, "run_times": {"this_property": ["r²SCAN+rVV10 single point with electric field gradients (16 atoms, 100 k-points): 11 s on 16 vCPUs (Intel Xeon).", "r²SCAN+rVV10 single point (16 atoms, 100 k-points): 27 s on 16 vCPUs (Intel Xeon).", "Together these used 10 vCPU-minutes."]}}